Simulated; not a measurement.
{"subject": "Diffusion of one Cu adatom on Cu(100) with Pt in a quarter of its top layer", "series": ["Adatoms on Cu(100) with Pt in a quarter of its top layer, in which the adatom changes", "Cu adatoms on Cu(100), with a solute in a quarter of its top layer, in which the solute changes"], "substrate": "The cell has Cu₇₆Pt₄ and one adatom, in 10.07 × 10.07 Å at 90°, and is 22.6 Å high. It was cut from the fcc crystal (a = 3.561 Å in r²SCAN+rVV10), with close-packed rows along x, and its lowest 32 atoms are held. The added element's arrangement is a chosen model, p(2×2), and wasn't compared with others, such as mixed, clustered or misfitted ones. The clean slab was relaxed in each semilocal method, also from one random shake, which found nothing lower by over 0.02 eV. No other reconstruction was tried, whatever the real face does.", "method": {"r²SCAN+rVV10": "Plane-wave PAW in the DFT code, with a cutoff of 570 eV (the middle of a smooth one), 3 × 3 k-points centred on Γ, Gaussian smearing of 0.15 eV extrapolated to zero, and a dipole correction. Sites and saddles were run without spin, unless a test of each found a lower magnetic state. Each site and saddle is converged to 0.03 eV/Å on DFT's own forces, and each saddle's DFT curvature along its path is negative or nearly zero, unless a doubt says otherwise. Forces had an SCF tolerance of 1e-6 eV an atom, which is looser than the default. Each energy had the default, and the program's search for lower electronic states.", "PBEsol": "Converged in the same way at its own lattice constant (+0.1%), with a cutoff of 420 eV. Its points began at r²SCAN+rVV10's, and it had no search of its own for other sites or paths.", "RPBE": "Converged in the same way at its own lattice constant (+3.2%), with a cutoff of 420 eV. Its points began at r²SCAN+rVV10's, and it had no search of its own for other sites or paths.", "search": "The learned potential PET-MAD-S v1.6.0, corrected to this case's 19 r²SCAN+rVV10 points, proposed the structures. From 9 unlike places it found 1 site and traced 2 paths between sites, and 5 exchanges with one surface atom, of which DFT followed the lowest if it came within about 0.6 eV of the hops. Every energy here is DFT's, but which sites a saddle joins, and the stability of each point in other directions, rest on that corrected potential.", "left_out": "The energies have no zero-point or thermal part, and no spin–orbit coupling. The cell is neutral, and the surface has no defects but those named."}, "known_errors": ["No measurement on a strained, capped, alloyed or partly covered metal was compared. Against 87 measured barriers on flat faces, mostly of metals, r²SCAN+rVV10's median error is 26% (0.08 eV), more often too high than too low, which misses our mark of 20%. Between cases that share an adatom or a substrate and differ by over 0.1 eV, it has the right order in 169 of 186 pairs, with a mean error of 47% of the mean difference. The measurements have errors too, and those of different laboratories sometimes differ severalfold. On the 67 that all three have, the median errors are 25% in r²SCAN+rVV10, 26% in PBEsol and 19% in RPBE.", "Against 26 measured adsorption energies of metal atoms, nearly all on metals, r²SCAN+rVV10's median error is 26% (0.53 eV; always guessing the measured median gives 15%), and it binds too strongly in 21. That misses our mark of 10%.", "A harder search from other starts, begun on another potential, was made for 24 random cases of this sort. It changed none of 31 barriers by over 0.03 eV, and 2 more had a value in only one of the searches. Rearranged structures are only met by chance, and it met one over 0.1 eV below the usual search's lowest in 1 of those cases. In one its lowest site was 1.6 eV (20%) higher.", "In 15 random cases on flat metals, two more layers with a finer k-mesh and more vacuum changed barriers by a mean of 0.01 eV (2% of their mean size) and at most 0.03 eV, and adsorption energies by a mean of 0.04 eV (1% or less of their mean size) and at most 0.14 eV. In 1 case the larger cell gave no barrier. In one more the two cells' lowest sites were unlike structures, 2.8 eV apart.", "In 11 random cases on flat metals, a wider cell changed barriers by a mean of 0.01 eV (3% of their mean size) and at most 0.07 eV, and adsorption energies by a mean of 0.04 eV (1% of their mean size) and at most 0.11 eV. In one more the two cells' lowest sites were unlike structures, 1.1 eV apart."], "meanings": "An adsorption energy is from the clean slab and the free atom, and is negative where the atom binds. A barrier for hopping is the highest saddle on the lowest route that was found from the adatom's lowest site to a copy of it, less that site's energy. A structure counts as rearranged, and not as a site, if an atom of the slab has left its place, or if the adatom lies over 2 Å below where it would touch the slab from above (by covalent radii).", "energies_eV": {"barrier for hopping, in the easiest direction": {"r²SCAN+rVV10": 0.606, "PBEsol": 0.624, "RPBE": 0.563}, "adsorption energy": {"r²SCAN+rVV10": -3.516, "PBEsol": -3.47, "RPBE": -2.593}}, "not_found": ["The barrier for exchange with a surface atom isn't given in r²SCAN+rVV10, PBEsol and RPBE, as r²SCAN+rVV10's lowest route slides a whole endless row of the surface, which only so small a cell allows. That route's top lies 1.02, 1.07 and 1.04 eV above the site."], "agreement_between_methods": ["The barrier for hopping spans 0.061 eV among these 3 methods, or 10% of their mean size.", "The adsorption energy spans 0.923 eV among these 3 methods, or 29% of their mean size.", "They agree on the sign of each energy that more than one of them gives."], "rates_per_second": {"about": "At 25, 100, 250 and 400 °C, for crossing one copy of that saddle from the site that its barrier counts from, by transition-state theory with no tunnelling or recrossing. Every method takes r²SCAN+rVV10's prefactors, which treat the adatom alone, on a held slab, as a quantum harmonic oscillator. The prefactors haven't been checked against measurements, and an error of 0.1 eV in a barrier changes a rate 49-fold at 25 °C and 5.6-fold at 400 °C.", "hopping, in the easiest direction": {"prefactor": "3.6e12, 3.6e12, 3.6e12, 3.6e12 (from vibrations of 3.4, 4.0 and 5.5 THz at the site, and 3.7 and 5.8 THz across the saddle)", "r²SCAN+rVV10": "2.1e2, 2.4e4, 5.2e6, 1.0e8", "PBEsol": "1.0e2, 1.4e4, 3.5e6, 7.7e7", "RPBE": "1.1e3, 9.0e4, 1.4e7, 2.2e8", "fastest_over_slowest": "11, 6.7, 3.9, 2.9"}}, "routes_in_r²SCAN+rVV10": {"barrier for hopping, in the easiest direction": "Routes of this height span the whole plane. On the corrected potential one of them has 2 moves, of 2.6 and 2.4 Å, and advances by (0.0, 5.0) Å."}, "sites_and_saddles_in_r²SCAN+rVV10": {"lowest site": {"place": "a fourfold hollow", "nearest_neighbours_A": "1 Cu at 2.38, 1 Cu at 2.41, 1 Cu at 2.42, 1 Pt at 2.46", "height_over_the_clean_slab's_outermost_atom_A": 1.6, "most_displaced_atom_of_the_slab": "Cu, by 0.05 Å", "adatom's_Bader_charge_e": 0.11, "adatom's_Hirshfeld_moment_muB": 0.0, "change_in_the_work_function_eV": -0.25, "atoms_around_the_adatom_A": "Cu 0.00 0.00 0.00; Cu 1.22 -1.22 -1.64; Cu -1.34 -1.22 -1.60; Cu 1.22 1.34 -1.60; Pt -1.34 1.34 -1.57; Cu -0.06 0.06 -3.42"}, "saddle of the hop": {"energy_over_the_lowest_site_eV": 0.606, "place": "a bridge", "nearest_neighbours_A": "1 Cu at 2.26, 1 Cu at 2.30", "height_over_the_clean_slab's_outermost_atom_A": 1.71, "most_displaced_atom_of_the_slab": "Cu, by 0.20 Å", "adatom's_Bader_charge_e": 0.12, "adatom's_Hirshfeld_moment_muB": 0.0, "change_in_the_work_function_eV": -0.31, "adatom's_rough_share_of_the_motion_along_the_path": 0.92, "atoms_around_the_adatom_A": "Cu 0.00 0.00 0.00; Cu -1.25 0.00 -1.88; Cu 1.41 0.00 -1.83; Pt -1.09 2.49 -1.65; Pt -1.09 -2.49 -1.65; Cu 1.42 2.49 -1.68; Cu 1.42 -2.49 -1.68; Cu 0.14 -1.27 -3.56; Cu 0.14 1.27 -3.56; Cu -3.70 0.00 -1.78"}, "saddle of the exchange, whose barrier isn't given": {"nearest_neighbours_A": "1 Cu at 2.22, 2 Cu at 2.30, 2 Pt at 2.62", "height_over_the_clean_slab's_outermost_atom_A": 1.03, "most_displaced_atom_of_the_slab": "Cu, by 1.95 Å, with its neighbours 1 Cu at 2.22, 2 Cu at 2.30, 2 Pt at 2.62 Å", "adatom's_Bader_charge_e": 0.1, "adatom's_Hirshfeld_moment_muB": 0.0, "change_in_the_work_function_eV": -0.04, "adatom's_rough_share_of_the_motion_along_the_path": 0.45, "atoms_around_the_adatom_A": "Cu 0.00 0.00 0.00; Cu 2.22 0.00 0.00; Cu -1.48 -1.36 -1.10; Cu -1.43 1.44 -1.07; Pt 1.11 -2.25 -0.75; Pt 1.11 2.25 -0.77; Cu -0.12 0.04 -2.69; Cu 2.34 0.04 -2.69; Cu -0.15 -2.49 -2.91; Cu -2.63 0.03 -2.85; Cu -0.14 2.57 -2.92; Cu 3.65 1.44 -1.07; Cu -1.21 -3.77 -1.05; Cu 3.71 -1.36 -1.10; Cu -1.15 3.84 -1.07"}}, "clean_surface": {"work_function_eV": {"r²SCAN+rVV10": 4.97, "PBEsol": 5.01, "RPBE": 4.68}, "top_layer's_d_band_centre_from_the_Fermi_level_eV": {"r²SCAN+rVV10": {"Cu": -2.41, "Pt": -2.5}}}, "free_atom": {"moment_muB": {"r²SCAN+rVV10": 1.0, "PBEsol": 1.0, "RPBE": 1.0}}, "run_times": ["r²SCAN+rVV10 relaxation of a bulk metal in the DFT code (1 atoms): 8 s on 8 vCPUs (AMD EPYC).", "r²SCAN+rVV10 relaxation of a clean slab (80 atoms): 589 s on 16 vCPUs (AMD EPYC).", "search for sites and paths on the learned potential PET-MAD-S v1.6.0 (81 atoms): 330 s on 8 vCPUs (Intel Xeon).", "r²SCAN+rVV10 single points that steer the search in the DFT code, 3 runs (81 atoms): 202 to 310 s each on 16 vCPUs (AMD EPYC, Intel Xeon).", "search for sites and paths on the learned potential PET-MAD-S v1.6.0, corrected to the DFT points so far, 2 runs (81 atoms): 504 to 643 s each on 8 vCPUs (AMD EPYC).", "r²SCAN+rVV10 points that settle a minimum, and its search for lower states, in the DFT code (81 atoms): 937 s on 16 vCPUs (Intel Xeon).", "r²SCAN+rVV10 points that settle a saddle, and its search for lower states, in the DFT code, 3 runs (81 atoms): 880 to 1,199 s each on 16 vCPUs (Intel Xeon).", "r²SCAN+rVV10 single point of a clean slab, with the search for lower states, in the DFT code (80 atoms): 975 s on 16 vCPUs (Intel Xeon).", "r²SCAN+rVV10 states of a free atom in the DFT code (1 atoms): 40 s on 8 vCPUs (AMD EPYC).", "r²SCAN+rVV10 single points for the adatom's vibrations in the DFT code, 2 runs (81 atoms): 253 to 326 s each on 16 vCPUs (AMD EPYC, Intel Xeon).", "PBEsol relaxation of a bulk metal in the DFT code (1 atoms): 7 s on 8 vCPUs (AMD EPYC).", "PBEsol relaxation of a clean slab, 2 runs (80 atoms): 19 to 314 s each on 16 vCPUs (AMD EPYC, Intel Xeon).", "PBEsol single point of a clean slab, with the search for lower states, in the DFT code (80 atoms): 501 s on 16 vCPUs (AMD EPYC).", "PBEsol states of a free atom in the DFT code (1 atoms): 11 s on 8 vCPUs (AMD EPYC).", "PBEsol points that settle a minimum, and its search for lower states, in the DFT code (81 atoms): 215 s on 16 vCPUs (AMD EPYC).", "PBEsol points that settle a saddle, and its search for lower states, in the DFT code, 3 runs (81 atoms): 350 to 386 s each on 16 vCPUs (AMD EPYC).", "RPBE relaxation of a bulk metal in the DFT code (1 atoms): 6 s on 8 vCPUs (AMD EPYC).", "RPBE relaxation of a clean slab, 2 runs (80 atoms): 35 to 230 s each on 16 vCPUs (AMD EPYC).", "RPBE single point of a clean slab, with the search for lower states, in the DFT code (80 atoms): 553 s on 16 vCPUs (Intel Xeon).", "RPBE states of a free atom in the DFT code (1 atoms): 11 s on 8 vCPUs (AMD EPYC).", "RPBE points that settle a minimum, and its search for lower states, in the DFT code (81 atoms): 237 s on 16 vCPUs (AMD EPYC).", "RPBE points that settle a saddle, and its search for lower states, in the DFT code, 3 runs (81 atoms): 275 to 753 s each on 16 vCPUs (AMD EPYC, Intel Xeon)."]}